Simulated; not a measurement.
{"formula": "CaGe(BO3)2", "space_group": "R-3", "property": "point defect", "of": {"defect": "N on O's site"}, "method": {"name": "r²SCAN supercell at one k-point, searched from several starting structures in PBEsol, corrected for its size, and set against HSE06's band edges", "program": "VASP 6.6.1, with our DFT code for the band edges and the permittivity, and pydefect 0.10.1 for the correction", "known_error": "Twenty-four acceptors' levels were 0.26 eV from measured ones on average, and mostly too deep; formation energies were 0.5 eV off for Schottky and Frenkel pairs, nearly all in halides, and a like calculation of neutral oxygen vacancies was 0.8 eV off."}, "notes": ["Charges from +3 to −1 were calculated, in a supercell of 110 atoms whose images lie 10.8 Å apart. There, at one mean-value k-point, away from Γ, VASP relaxed 16 defect structures with PBEsol, and then, with r²SCAN, the best at each charge that the defect held. A relaxation stops, often at its first step in the second functional, once it is predicted to gain under 4 meV more in the first or 8 meV in the second, and that gain is counted. One that runs out of steps may have up to 50 meV left. The size correction (after Kumagai and Oba) uses a static permittivity of 7.5 to 9.4 by axis.", "Only the nearest neighbours are listed, so longer bonds may be left out.", "The remaining notes are on the crystal's structure and ground state.", "The gap in r²SCAN is typically 20 to 30% too narrow, by our tests."], "caution": "Some of these results are doubtful; see the notes after them.", "structure": {"cell": {"a": 4.708, "c": 15.637}, "sites": [["Ca", "3a", 0, 0, 0], ["Ge", "3b", 0, 0, 0.5], ["B", "6c", 0, 0, 0.2335], ["O", "18f", 0.0207, 0.4013, 0.9042]], "relaxed_in": "r²SCAN", "starting_structure": "a calculated one, made by putting other elements into a structure from the Materials Project or the Crystallography Open Database and relaxing it with the learned potential PET-OMat"}, "values": {"stable_charges": null, "transition_levels": null, "formation_energy_with_fermi_level_at_valence_band_top_eV": null, "formation_energy_with_fermi_level_in_mid_gap_eV": null}, "ground_state": {"method": "r²SCAN", "program": "our DFT code", "energy_above_hull_meV_per_atom": 6, "magnetic_order": "none"}, "notes_on_the_results": {"notes": ["The band edges are HSE06's, by our DFT code, 6.7 eV apart. Aligned by the mean electrostatic potential, HSE06's valence-band top lies 0.87 eV below r²SCAN's, and its conduction-band bottom 0.34 eV above r²SCAN's, whose gap is 5.49 eV with the supercell's settings. Unless it is said below, a deep level stays put while those edges move, so its depth changes by that edge's shift.", "The defect's levels aren't settled, since at a charge of +1 a run didn't finish or didn't settle.", "The study goes on without counting those runs of the defect, so none of the numbers below is settled. As the Fermi level rises through the gap, the defect's charge goes from +3 to +2, then +1, then 0, then −1. (+3/+2) lies 0.65 eV above the valence-band top and 6.05 eV below the conduction-band bottom. (+2/+1) lies 1.37 eV above the valence-band top and 5.33 eV below the conduction-band bottom. (+1/0) lies 1.66 eV above the valence-band top and 5.04 eV below the conduction-band bottom. (0/−1) lies 3.32 eV above the valence-band top and 3.38 eV below the conduction-band bottom. A missing state could only deepen the acceptor level.", "At a charge of −1, it has 1 B at 1.38 Å and 1 Ge at 1.81 Å, where O had 1 B at 1.38 Å and 1 Ge at 1.89 Å. At a charge of 0, with one unpaired electron and 78% of the atoms' spin on one N, it has 1 B at 1.44 Å and 1 Ge at 1.94 Å, where O had 1 B at 1.38 Å and 1 Ge at 1.89 Å. At a charge of +1, it has 1 B at 1.46 Å, 1 O at 1.52 Å and 1 Ge at 1.99 Å, where O had 1 B at 1.38 Å and 1 Ge at 1.89 Å, and lies 0.6 Å off the site, and one O atom has moved 0.8 Å towards the defect's site. At a charge of +2, with one unpaired electron and 59% of the atoms' spin on one N, it has 1 O at 1.37 Å, 1 B at 1.50 Å and 1 Ge at 2.09 Å, where O had 1 B at 1.38 Å and 1 Ge at 1.89 Å, and lies 0.8 Å off the site, and one O atom has moved 0.8 Å towards the defect's site. At a charge of +3, it has 2 O at 1.42 to 1.57 Å and 1 B at 1.60 Å, where O had 1 B at 1.38 Å and 1 Ge at 1.89 Å (of which 1 Ge is now 2.17 Å away), and lies 1.4 Å off the site, and one B atom has moved 0.8 Å away from the defect's site.", "Formation energy, not settled: 3.06 eV with the Fermi level in mid-gap (−0.58 eV at the valence-band top and −0.29 eV at the conduction-band bottom), under the conditions of growth that favour the defect most, with chemical potentials, counted from the elements at 0 K, of −1.03 eV for N and −2.73 eV for O, in equilibrium with elemental Ge, N₂ gas at 1000 K and 1 bar and solid GeO₂ from the Materials Project. Where the energy is below zero, the defect would form until it had moved the Fermi level. These energies put the crystal 6 meV per atom above its competing phases of other formulas, which is within the functional's error, so it is taken as level with them, which narrows the chemical potentials' range or fixes them.", "At a charge of 0 the defect can capture an electron from the conduction-band bottom, which frees 3.38 eV. Its luminescence isn't settled, since its levels aren't, so these numbers are only for information. The atoms then move, by 2.1 amu^½ Å in mass-weighted distance, and give 1.35 eV to phonons, so the emission peaks at 2.04 eV. Of that relaxation, 0.39 eV is the correction for the cell's size, mostly for the ions' polarisation beyond it. The motion and its forces are only those within the cell. By the forces that set off that motion, the phonons' mean energy is 93 meV, and so the Huang–Rhys factor is 14. That makes the band 0.83 eV wide at half its height in the cold, and 0.86 eV at 300 K. The two states' parabolas cross 0.77 eV up, which is the classical barrier to capture without light. Any error in HSE06's gap passes into these energies.", "At a charge of +1 at least one starting structure didn't settle, or rearranged the whole cell, and is left out."]}, "run_times": {"this_property": ["Our DFT code, r²SCAN single point (10 atoms, 100 k-points): 3 s on 4 vCPUs (Intel Xeon 6975P-C).", "Our DFT code, HSE06 single point with band energies (10 atoms, 4×4×4 k-mesh, bands at 1 k-point): 20 s on 16 vCPUs (Intel Xeon).", "Our DFT code, r²SCAN single point with band energies (10 atoms, 196 k-points, bands at 4 k-points): 4 s on 4 vCPUs (AMD EPYC).", "Our DFT code, r²SCAN DFPT Γ-point phonons, permittivity and Born charges with their ground state (10 atoms, 100 k-points, further k-points of its own for the field's response): 17 s on 4 vCPUs (Intel Xeon 6975P-C).", "pydefect, finite-size charge corrections, 18 runs: 2 to 4 s each on 4 vCPUs, summing to 45 s.", "Its runs, timed or not, include those on the perfect crystal, and any on an element, but not those behind its hull of competing phases."]}}